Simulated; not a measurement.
{"formula": "BiSbS3", "space_group": "Pnma", "property": "dielectric response", "method": {"name": "r²SCAN perturbation theory for the field, and r²SCAN+rVV10 finite displacements for the vibrations, at 0 K", "program": "dft", "known_error": "In our tests of r²SCAN on salts of Pb or Bi, without spin–orbit coupling, the static permittivity was typically 17% from the measured one and up to 68% (12 crystals), and the electronic permittivity was typically 26% too low where it was over 10 (6 crystals)."}, "notes": ["The indices and the reflectance, at normal incidence, hold well below the gap and above the vibrations, and the polarisability is by Clausius and Mossotti's relation. A single permittivity is a mean over directions, and the single index and the reflectance follow from the mean electronic permittivity. The principal indices are listed lowest first, and the birefringence is their spread.", "Tensors have x along a and y in the plane of a and b, and a Born tensor is that of the atom at its site's listed position, with a row for each direction of the field. An element's sites are numbered in the structure's order.", "The listed frequencies are harmonic, at Γ and transverse, with each degenerate set given once. Stability away from Γ wasn't calculated.", "The remaining notes are on the crystal's structure and ground state.", "Without spin–orbit coupling, the gap in r²SCAN+rVV10 of a compound of Pb, Bi or Po can be far wider than the real one, as it is in PbTe and Bi₂Te₃.", "With spin–orbit coupling a gap in r²SCAN+rVV10 is usually too narrow, so it needn't be nearer the real one than the gap without."], "caution": "Some of these results are doubtful; see the notes after them.", "values": {"static_permittivity": 77.6, "electronic_permittivity": 11.6, "ionic_permittivity": 66.0, "refractive_index": 3.4, "principal_refractive_indices": [2.975, 3.557, 3.641], "birefringence": 0.666, "reflectance_below_the_gap": 0.298, "electronic_polarisability_Å3_per_formula_unit": 23.1, "static_permittivity_tensor": [[13.9, 0, 0], [0, 121, 0], [0, 0, 98.2]], "electronic_permittivity_tensor": [[8.85, 0, 0], [0, 13.3, 0], [0, 0, 12.7]], "born_charges_e": [{"site": "Bi", "mean": 5.09, "tensor": [[3.14, 0, 0.38], [0, 5.09, 0], [1.45, 0, 7.04]]}, {"site": "Sb", "mean": 4.44, "tensor": [[2.78, 0, 0.27], [0, 6.72, 0], [0.46, 0, 3.81]]}, {"site": "S1", "mean": -3.2, "tensor": [[-2.06, 0, 0.71], [0, -3.74, 0], [0.68, 0, -3.8]]}, {"site": "S2", "mean": -3.11, "tensor": [[-2.22, 0, -0.25], [0, -4.07, 0], [-1.18, 0, -3.04]]}, {"site": "S3", "mean": -3.22, "tensor": [[-1.64, 0, -0.21], [0, -4.0, 0], [-0.28, 0, -4.0]]}], "infrared_active_frequencies_cm-1": [28, 44, 50, 55, 67, 72, 73, 100, 135, 142, 200, 206, 207, 222, 226, 229, 252, 253, 291, 292, 322, 327], "permittivity_that_each_adds": [0.37, 15.1, 6.45, 2.17, 0.02, 14.8, 0.06, 20.1, 4.21, 0.0, 0.7, 0.52, 0.03, 0.48, 0.12, 0.28, 0.24, 0.1, 0.0, 0.02, 0.14, 0.01], "other_optical_frequencies_cm-1": [22, 28, 31, 42, 45, 45, 53, 53, 68, 89, 94, 103, 111, 111, 115, 178, 179, 179, 185, 189, 195, 197, 201, 206, 220, 234, 236, 243, 252, 261, 267, 274, 289, 308, 311], "highest_polar_longitudinal_frequency_cm-1": 332}, "structure": {"cell": {"a": 11.317, "b": 3.932, "c": 11.14}, "sites": [["Bi", "4c", 0.0083, 0.25, 0.1695], ["Sb", "4c", 0.3481, 0.25, 0.9595], ["S", "4c", 0.0501, 0.25, 0.624], ["S", "4c", 0.2069, 0.25, 0.3097], ["S", "4c", 0.3775, 0.25, 0.56]], "relaxed_in": "r²SCAN+rVV10", "starting_structure": "a calculated one from the Materials Project"}, "ground_state": {"method": "r²SCAN+rVV10", "program": "dft", "energy_above_hull_meV_per_atom": 2, "magnetic_order": "none"}, "notes_on_the_results": {"notes": ["Light that passes straight through the layers has indices of 3.557 and 3.641, which differ by 0.083. The least direct gap is only 1.44 eV in r²SCAN+rVV10, whose gaps are usually too narrow, and spin–orbit coupling is left out, so the electronic permittivity and the figures that follow from it may be far off.", "For a field straight across the layers the static permittivity is 13.9. Of the 66.0 that the ions add to the mean permittivity, 20.1 comes from the vibration at 100 cm⁻¹ (kinetic energy 80% S and 17% Bi), 15.1 from that at 44 cm⁻¹ (67% Sb and 28% Bi) and 14.8 from that at 72 cm⁻¹ (46% Bi, 38% S and 16% Sb). The lowest vibration that adds 0.1 or more is at 28 cm⁻¹ (67% Bi and 24% Sb), and adds 0.37. The polar vibrations' mean frequency, weighted by what each adds and taken over inverse squares, is 63 cm⁻¹.", "The lowest optical vibration's kinetic energy is 52% Sb, 34% Bi and 14% S, and the highest one's 82% S and 15% Sb.", "The structure's symmetry forbids piezoelectricity."]}, "run_times": {"this_property": ["r²SCAN+rVV10 finite-difference Γ-point phonons with their ground state, 2 runs (20 atoms): 10 s (48 k-points) and 22 s (216 k-points) on one H100 GPU.", "r²SCAN DFPT permittivity and Born charges with their ground state (20 atoms, 48 k-points, further k-points of its own for the field's response): 5.0 min on 4 vCPUs (Intel Xeon Platinum 8259CL).", "Together these used 20 vCPU-minutes and 32 s of an H100."]}}